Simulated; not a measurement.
{"formula": "CaVP2O7", "space_group": "P-1", "property": "band gap", "method": {"name": "HSE06, without phonons or spin–orbit coupling", "program": "dft", "known_error": "In our tests on seven magnetic oxides of Ti or V, HSE06's gap was 0.9 to 2.2 eV wider than the measured one."}, "notes": ["Whether the gap is direct is judged in the zone of the magnetic cell, which is twice as large as the crystal's primitive cell and folds its bands.", "Excitations within a partly filled d shell can absorb light far below this gap.", "The remaining notes are on the crystal's structure and ground state.", "r²SCAN+U can choose the wrong magnetic order, or give one to a crystal that really has none."], "caution": "The crystal's structure or ground state is in some doubt; see the notes after the results.", "structure": {"cell": {"a": 6.606, "b": 6.59, "c": 6.493, "alpha": 82.97, "beta": 87.29, "gamma": 66.02}, "sites": [["Ca", "2i", 0.1896, 0.2636, 0.3715], ["V", "2i", 0.2224, 0.8988, 0.8509], ["P", "2i", 0.2585, 0.7646, 0.3572], ["P", "2i", 0.3215, 0.3631, 0.8725], ["O", "2i", 0.1388, 0.9457, 0.178], ["O", "2i", 0.1403, 0.6182, 0.4351], ["O", "2i", 0.1468, 0.6003, 0.8733], ["O", "2i", 0.2571, 0.2079, 0.7636], ["O", "2i", 0.3051, 0.8839, 0.5248], ["O", "2i", 0.4239, 0.2578, 0.086], ["O", "2i", 0.4844, 0.6002, 0.2684]], "relaxed_in": "r²SCAN+U (U = 1 eV on V)", "starting_structure": "a calculated one from the Materials Project"}, "values": {"band_gap_eV": 4.23, "gap_type": "direct", "least_direct_gap_eV": 4.23, "sizes_of_the_largest_moments_within_atomic_spheres_μB": {"V": 2.31}}, "ground_state": {"method": "r²SCAN+U", "program": "dft", "energy_above_hull_meV_per_atom": 0, "band_gap_eV": 3.31, "magnetic_order": "antiferromagnetic"}, "notes_on_the_results": {"notes": ["The remaining notes are on the crystal's structure and ground state.", "The crystal's relaxation moved far from the starting structure."]}, "run_times": {"this_property": ["HSE06 single point with band energies (44 atoms, 12 k-points, bands at 7 k-points, spin-polarised): 1.7 min on 16 vCPUs (AMD EPYC)."]}}